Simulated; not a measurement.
{"property": "formation energy and charge levels of a defect in a 2D semiconductor or insulator", "host": "monolayer arsenene (buckled honeycomb)", "formula": "As", "defect": "an adatom of Hf", "symbol": "Hf_ad", "series": ["Adatoms on monolayer arsenene, with what is put in changing", "Monolayers with Hf as an adatom, with the host changing"], "method": "Plane-wave PAW DFT in our DFT code, on a free-standing monolayer that repeats only in its plane, with no symmetry and no vibrations. r²SCAN+rVV10 made 98 rough relaxations in a cell of 32 sites at one k-point, from different sites, remade bonds, random moves and net spins, and from the lowest neutral shapes among 120 relaxations in a learned potential. The search had no starts from the learned potential PET-MAD. In 3,051 other cases its starts gave a neutral form over 0.1 eV (4% of a typical gap) below the other first starts' in 1.0%, and such a form of another defect in 2.4%. That test covered only neutral states. r²SCAN+rVV10 relaxed the lowest few at each charge in the main cell of 72 sites at Γ, and HSE06, which has no dispersion here, relaxed the lowest few of those, and each charge's shape at the next. r²SCAN+rVV10 also tried HSE06's lowest. rev-vdW-DF2 relaxed only r²SCAN+rVV10's lowest, or failing that HSE06's. Each of these three functionals has its own lattice, which is held. Forces were brought under 0.025 eV/Å. The charges from −2 to +2 were tried. The screened hybrid is a single point on HSE06's structure. It is r²SCAN with a share of exact exchange that follows the sheet's calculated screening, from 8% at short range to 100% at long range. Spin–orbit coupling is only in the values that name it, which are single points with any moment along the normal. Each listed charge's lowest state in the main cell was tested by our DFT code's search for lower electronic states. A charged cell is corrected to a lone defect by our own form of the dielectric-slab correction (after Komsa and others, Phys. Rev. X 4, 031044), with r²SCAN+rVV10's static polarisabilities and the far atoms' potentials.", "lab_check_and_known_error": "This kind missed its lab check for levels, sites and ionisation energies, and passed it for the type of doping. The levels were measured by tunnelling in Mo and W dichalcogenides on substrates, while these sheets are free, and are themselves uncertain by 0.1 to 0.35 eV. With spin–orbit shifts added, HSE06's one-electron levels missed 21 measured depths by 0.30 eV on average (14% of the gap, against a mark of 10%), mostly by being shallower, and ordered 87% of clearly different pairs rightly. Its charge transition levels missed 12 by 0.29 eV (15%), the screened hybrid's by 0.27 (14%), and both ordered only 55% rightly. HSE06 had the measured type of doping in 24 of 26 cases, and the site, shape or spin in 10 of 14, some of them measured on thicker crystals, and two hosts' ionisation energies missed by 3% on average. Before doubtful measurements were set aside those were 25 of 29, 10 of 15 and, for three hosts, 6%. No formation energy was checked against a measurement. In r²SCAN+rVV10, and mostly in Mo and W dichalcogenides, a cell about twice as large moved formation energies and levels by 0.02 eV on average (under 1% of the mean energy or gap), though a shallow carrier's can move by 0.2. In that functional VASP repeated 49 formation energies to 0.02 eV on average (0.7% of their mean size), and 99 levels to under 0.01 eV (0.3% of the gap). In 59 cases from across this kind, a search with three times the starts found an HSE06 state that was over 0.1 eV lower (4% of a typical gap) at 10 of 195 charges, by up to 0.85 eV, though at none in a Mo or W dichalcogenide.", "definitions": "A defect counts as named while its guests stay near their sites and no other atom leaves its own by most of a bond. Other defects of the same atoms, such as swaps, weren't searched in full. Charge transition levels are thermodynamic, between the lowest shapes and spins found at each charge, and include the weakly screened energy of charging a sheet in vacuum. Of the band gaps, only the screened hybrid's and G₀W₀'s have that energy too, so a level just beyond another method's edge (a negative depth) can be inside a free sheet's gap. The screened hybrid's depths can be a few tenths of an eV too large, as its gap is mostly wider than G₀W₀'s and lacks spin–orbit coupling. A substrate or a dielectric would narrow the gap, and make donors and acceptors shallower. A carrier spreads over the cell if its mean weight on the outer half of the atoms is over 60% of that on all. A charge that is only such a carrier isn't counted, and a method that doesn't hold a charge has no value for its levels. A defect that is positive at mid-gap acts as a donor, and one that is negative as an acceptor, while a neutral one may still be a deep trap. There two charges are given where a level lies within 0.1 eV, and a neutral defect's spread carrier counts as given up. The screening length is 2π times the in-plane polarisability. One-electron levels are Kohn–Sham eigenvalues above that method's valence band, aligned by the far atoms with no charge correction. They're among the ten bands on either side of the last filled one, less those that spread over the cell. Without spin or spin–orbit coupling each holds two electrons. HSE06's solid reservoirs have r²SCAN+rVV10's cells, which are scaled to its own minimum unless they hold layers, chains or molecules. In a limit that is rich in one of the host's elements, the monolayer sets the other's, and no further compound is considered. A method in which the monolayer is unstable against its elements has no such limits. Heights count from the bent sheet, and nearest atoms are in Å from the defect's middle, with z along the normal. Moments are Hirshfeld's. A small v is a vacancy.", "notes": ["Hf_ad(+1) bends or strains the whole cell, so its energy depends on the cell's size.", "Hf_ad(+1) ended with another shape in rev-vdW-DF2 than it started with.", "In HSE06 the level to the charge +2 lies well inside the valence band, and isn't listed."], "host_values": {"lattice_constants_Å": {"HSE06": [3.566], "r²SCAN+rVV10": [3.562], "rev-vdW-DF2": [3.593]}, "bonds_in_HSE06_Å": {"As–As": [2.47]}, "band_gap_eV": {"HSE06": 2.27, "screened hybrid": 3.08, "r²SCAN+rVV10": 1.92, "rev-vdW-DF2": 1.56, "r²SCAN+rVV10 with spin–orbit coupling": 1.8, "G₀W₀ from r²SCAN, on HSE06's structure": 3.05}, "valence_band_from_the_vacuum_eV": {"HSE06": -5.86, "screened hybrid": -6.29, "r²SCAN+rVV10": -5.67, "rev-vdW-DF2": -5.49, "r²SCAN+rVV10 with spin–orbit coupling": -5.54}, "static_screening_length_in_r²SCAN+rVV10_Å": 25.6}, "states": [{"charge": 1, "method": "HSE06", "net_spin_μB": 1, "structure": "One As lies 1.53 Å outwards and 0.89 Å sideways from a site of As, with 2 As at 2.49 and 2.52 Å and 1 Hf at 2.62 Å. From it, that site's other neighbours are 2 As at 4.04 and 4.92 Å. One Hf lies 0.39 Å inwards and 0.82 Å sideways from a site of As, with 8 As at 2.57, 2.62, 2.66, 2.76, 2.79, 2.83, 3.11 and 3.49 Å. Of the host's atoms, these have drawn apart: As–As from 2.47 to 3.44 Å. The sheet bends by 0.7 Å across the cell.", "largest_moments_μB": ["As 0.61"], "Bader_charges_e": ["As -0.32", "Hf +1.76"], "charge_correction_eV": 0.72, "nearest_atoms": ["As 0.38 -0.64 2.10", "Hf -0.38 0.64 -0.05", "As 2.00 -0.73 0.21", "As -1.11 -2.25 0.84", "As -1.64 -1.17 -1.37", "As 0.58 2.56 -1.63", "As -1.42 3.22 -0.24", "As -3.19 0.33 -0.07", "As 2.33 -3.06 0.91", "As 1.94 3.23 0.35", "As -3.33 2.33 -1.54", "As 4.04 0.37 1.05"], "next_states_found": [{"higher_by_eV": {"HSE06": 0.02}, "net_spin_μB": 1, "structure": "One As lies 1.72 Å outwards and 0.50 Å sideways from a site of As, with 1 As at 2.45 Å and 1 Hf at 2.61 Å. From it, that site's other neighbours are 2 As at 4.60 Å. One Hf lies 0.33 Å inwards and 0.84 Å sideways from a site of As, with 8 As at 2.61, 2.64 (×2), 2.72, 2.80 (×2) and 3.48 (×2) Å. The sheet bends by 0.6 Å across the cell."}, {"higher_by_eV": {"HSE06": 0.37}, "net_spin_μB": 1, "structure": "One As lies 0.33 Å beyond the sheet's outer plane of atoms, in a hollow, with 2 As at 2.48 Å and 1 Hf at 2.59 Å. One As lies 1.24 Å outwards and 0.81 Å sideways from a site of As, with 2 As at 2.49 and 2.51 Å and 1 Hf at 2.60 Å. From it, that site's other neighbours are 1 As at 4.41 Å. One Hf lies 0.49 Å inwards and 1.14 Å sideways from a site of As, with 8 As at 2.59 (×2), 2.70 (×2), 2.86, 3.14, 3.27 and 3.52 Å. Those two sites are 2.47 Å apart. Of the host's atoms, these have drawn apart: As–As from 2.47 to 3.87 Å. The sheet bends by 0.7 Å across the cell."}]}, {"charge": 0, "method": "HSE06", "net_spin_μB": 0, "structure": "One As lies 1.75 Å outwards and 0.45 Å sideways from a site of As, with 1 As at 2.40 Å and 1 Hf at 2.53 Å. From it, that site's other neighbours are 2 As at 4.54 Å. One Hf lies 0.22 Å inwards and 0.85 Å sideways from a site of As, with 6 As at 2.53, 2.65 (×2), 2.68 and 2.82 (×2) Å. The sheet bends by 0.6 Å across the cell.", "Bader_charges_e": ["As -0.57", "Hf +1.73"], "nearest_atoms": ["As 0.57 -0.32 2.42", "Hf -0.57 0.32 0.25", "As 1.75 -1.02 0.44", "As -1.74 -1.46 -1.32", "As 0.38 2.21 -1.36", "As -1.63 2.92 -0.03", "As -3.35 -0.06 0.00", "As -1.68 -3.05 0.56", "As 1.79 2.96 0.53", "As 3.90 -0.03 1.06", "As 1.96 -3.37 1.08", "As -3.45 1.97 -1.41"], "next_states_found": [{"higher_by_eV": {"HSE06": 0.67}, "net_spin_μB": 2, "structure": "One As lies 1.28 Å outwards and 0.80 Å sideways from a site of As, with 1 As at 2.45 Å and 1 Hf at 2.61 Å. From it, that site's other neighbours are 1 As at 4.22 Å. One As lies 1.27 Å outwards and 0.72 Å sideways from a site of As, with 1 As at 2.45 Å and 1 Hf at 2.61 Å. From it, that site's other neighbours are 1 As at 4.23 Å. One Hf lies 0.67 Å inwards and 1.22 Å sideways from a site of As, with 8 As at 2.61 (×2), 2.71 (×2), 2.95 (×2), 3.17 and 3.20 Å. Those two sites are 2.47 Å apart. The sheet bends by 0.2 Å across the cell."}]}, {"charge": -1, "method": "HSE06", "net_spin_μB": 1, "structure": "One As lies 1.23 Å outwards and 0.76 Å sideways from a site of As, with 1 As at 2.45 Å and 1 Hf at 2.56 Å. From it, that site's other neighbours are 1 As at 4.20 Å. One As lies 1.23 Å outwards and 0.77 Å sideways from a site of As, with 1 As at 2.45 Å and 1 Hf at 2.56 Å. From it, that site's other neighbours are 1 As at 4.20 Å. One Hf lies 0.68 Å inwards and 1.18 Å sideways from a site of As, with 8 As at 2.56 (×2), 2.73 (×2), 2.95 (×2) and 3.26 (×2) Å. Those two sites are 2.47 Å apart. The sheet bends by 0.2 Å across the cell.", "largest_moments_μB": ["As 0.38", "As 0.38", "As 0.05"], "Bader_charges_e": ["As -0.51", "As -0.51", "Hf +1.70"], "charge_correction_eV": 0.73, "nearest_atoms": ["As -0.57 0.97 -1.96", "As -0.58 -0.97 1.95", "Hf 0.76 0.00 0.00", "As -1.43 1.96 0.11", "As -1.43 -1.96 -0.12", "As 2.21 -2.10 -1.00", "As 2.20 2.10 1.00", "As -3.49 -0.97 0.76", "As -3.49 0.96 -0.78", "As 3.78 -1.08 0.60", "As 3.78 1.08 -0.60", "As 1.94 -3.95 0.60", "As 1.95 3.95 -0.60", "As -1.63 4.22 -0.93", "As -1.63 -4.22 0.92"], "next_states_found": [{"higher_by_eV": {"HSE06": 0.16}, "net_spin_μB": 1, "structure": "One As lies 1.58 Å outwards and 0.45 Å sideways from a site of As, with 1 As at 2.42 Å and 1 Hf at 2.53 Å. From it, that site's other neighbours are 2 As at 4.48 Å. One Hf lies 0.40 Å inwards and 0.85 Å sideways from a site of As, with 6 As at 2.53, 2.63 (×2), 2.73 and 2.82 (×2) Å. The sheet bends by 0.6 Å across the cell."}]}, {"charge": -2, "method": "HSE06", "net_spin_μB": 0, "structure": "One As lies 1.20 Å outwards and 0.87 Å sideways from a site of As, with 1 As at 2.47 Å and 1 Hf at 2.55 Å. From it, that site's other neighbours are 1 As at 4.23 Å. One As lies 1.20 Å outwards and 0.71 Å sideways from a site of As, with 1 As at 2.47 Å and 1 Hf at 2.54 Å. From it, that site's other neighbours are 1 As at 4.15 Å. One Hf lies 0.67 Å inwards and 1.16 Å sideways from a site of As, with 8 As at 2.54 (×2), 2.75 (×2), 2.94 (×2), 3.26 and 3.29 Å. Those two sites are 2.47 Å apart. The sheet bends by 0.3 Å across the cell.", "Bader_charges_e": ["As -0.66", "As -0.67", "Hf +1.71"], "charge_correction_eV": 2.93, "nearest_atoms": ["As -0.66 0.97 -1.91", "As -0.50 -1.06 1.90", "Hf 0.76 0.02 -0.02", "As -1.40 1.98 0.21", "As -1.42 -1.93 -0.22", "As 2.22 2.13 0.97", "As 2.21 -2.06 -1.07", "As -3.45 1.05 -0.69", "As -3.45 -0.98 0.71", "As 3.79 -1.05 0.53", "As 3.80 1.13 -0.63", "As 1.96 -3.86 0.57", "As 1.96 3.97 -0.63", "As -1.63 -4.16 0.91", "As -1.62 4.21 -0.90"]}], "lowest_neutral_shapes_of_the_search": [{"method": "r²SCAN+rVV10, roughly, in the small cell", "above_the_lowest_eV": 0.0, "net_spin_μB": 0, "structure": "One As lies 1.71 Å outwards and 0.60 Å sideways from a site of As, with 1 As at 2.43 Å and 1 Hf at 2.52 Å. From it, that site's other neighbours are 2 As at 4.52 and 4.54 Å. One Hf lies 0.16 Å inwards and 0.87 Å sideways from a site of As, with 8 As at 2.52, 2.64 (×2), 2.70, 2.78, 2.83, 3.47 and 3.50 Å. The sheet bends by 0.4 Å across the cell."}, {"method": "r²SCAN+rVV10, roughly, in the small cell", "above_the_lowest_eV": 2.35, "net_spin_μB": 2, "structure": "One As lies 0.33 Å inwards and 0.97 Å sideways from a site of As, with 4 As at 2.47, 2.53, 2.62 and 2.84 Å. One As lies 0.93 Å outwards and 0.75 Å sideways from a site of As, with 2 As at 2.47 Å and 1 Hf at 2.78 Å. From it, that site's other neighbours are 1 As at 3.72 Å. One Hf lies 1.28 Å beyond the sheet's outer plane of atoms, in a hollow, with 5 As at 2.59, 2.62, 2.71, 2.78 and 2.99 Å. Those two sites are 2.48 Å apart. The sheet bends by 0.3 Å across the cell."}], "run_times": ["r²SCAN+rVV10 single point in our DFT code (32 atoms): 14 s on 4 vCPUs (AMD EPYC).", "r²SCAN+rVV10 rough relaxations of the search, up to eight in turn, in our DFT code, 19 runs (33 atoms): 141 to 6,053 s each on 4 vCPUs (AMD EPYC 9755, AMD EPYC 9845).", "relaxations with a learned potential, and not DFT (33 atoms): 5 s on one shared H100.", "r²SCAN+rVV10 single point in our DFT code, 7 runs (72 to 73 atoms): 25 to 140 s each on 16 vCPUs (AMD EPYC, AMD EPYC 9755, Intel Xeon).", "r²SCAN+rVV10 relaxation in our DFT code, 7 runs (73 atoms): 140 to 378 s each on 16 vCPUs (AMD EPYC 9755, Intel Xeon 6975P-C).", "HSE06 single point in our DFT code (72 atoms): 18 s on one H200.", "HSE06 relaxation in our DFT code, 13 runs (73 atoms): 13 to 40 s each on one H100.", "HSE06 search for a lower electronic state in our DFT code, 6 runs (73 atoms): 25 to 35 s each on one H100.", "r²SCAN+rVV10 search for a lower electronic state in our DFT code, 5 runs (73 atoms): 217 to 270 s each on 16 vCPUs (AMD EPYC 9755).", "screened hybrid single point in our DFT code (72 atoms): 23 s on one H200.", "screened hybrid single point with a search for a lower electronic state in our DFT code, 5 runs (73 atoms): 31 to 69 s each on one H100.", "rev-vdW-DF2 single point in our DFT code (72 atoms): 17 s on 16 vCPUs (AMD EPYC).", "rev-vdW-DF2 relaxation with a search for a lower electronic state in our DFT code, 5 runs (73 atoms): 116 to 407 s each on 16 vCPUs (AMD EPYC 9755).", "r²SCAN+rVV10 spin–orbit single point in our DFT code (72 atoms): 10 s on one H200.", "r²SCAN+rVV10 spin–orbit single point with a search for a lower electronic state in our DFT code, 5 runs (73 atoms): 14 to 32 s each on one H100."]}